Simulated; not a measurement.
{"material": "Ir₂P on CdTe(110)", "family": "metallic compounds on III–V and II–VI semiconductors", "design": {"semiconductor": "CdTe", "face": "(110)", "contact": "Ir2P"}, "name": "Ir₂P on CdTe(110)", "semiconductor": "CdTe", "semiconductor_face": "(110)", "contact": "Ir2P", "contact_structure": "relaxed from COD 1539075", "contact_space_group": "Fm-3m", "spin": "none, so any magnetic order is left out", "terminating_element": null, "segregated_element": null, "method": "Periodic cells of alternating semiconductor and contact, each with two interfaces and its own orientation of the contact, which takes the strain. The learned potential PET-MAD chose each cell's endings and arrangement. Our DFT code then relaxed all but the semiconductor's middle in r²SCAN (PAW, 480 eV). A barrier joins r²SCAN's Fermi level to the bulk's HSE06 band edges through the electrostatic potential in that middle, with spin–orbit coupling in the valence edge. It and the interface energy are means of the cell's two interfaces. The interface energy is against the bulk semiconductor and the strained contact, whose strain energy is the learned potential's, at the chemical potentials given, which are in the middle of any range that is left free, and against the pure element for any added atoms. That with no reservoir has each cell at the potentials that favour it least, of those that the two crystals allow. A relaxation has settled once its forces are under 0.12 eV/Å and the next step promises under 0.03 eV, or once they are under 0.35 eV/Å and two steps have gained under 0.03 eV.", "check_against_measurements": {"summary": "This method failed its comparison with measurements on such contacts. Against 47 published barriers of cleanly laid contacts on III–V crystals, nearly all pure metals and two on an antimony-covered face, it was 0.30 eV off (root mean square), and 0.19 eV too low on average. The difference between two contacts on one crystal was 0.22 eV off, which is worse than the 0.17 eV of predicting none, though the difference between two semiconductors under one metal did beat that. These compounds, the ordered alloys and interface energies are unchecked. So these values are this method's, and aren't known to be a real contact's.", "properties": {}}, "notes": ["with one cell, the barrier is that of the arrangement found, and another search could give a different one", "every interface is clean and at 0 K; the search lets the outer 3 to 4 Å of each crystal mix, which for a reactive metal can take up most or all of the contact, as that may be only 11 Å thick", "the search is short and can miss the lowest arrangement, and the barriers have no image lowering or band bending", "the k-mesh is shifted to leave out the zone's centre, so states at a band's very edge aren't sampled; a negative barrier means that the Fermi level lies in the band, and its size is rough", "VASP supplied the band edges' small steps from the k-mesh to the true extrema, and the spin–orbit shift", "the comparison with measurements above has no II–VI crystal; in a separate one, electron barriers on ZnS, ZnTe and CdTe were nearly 0.4 eV too low"], "electron_barrier_eV": 0.34, "hole_barrier_eV": 0.9, "hse06_band_gap_eV": 1.24, "interface_energy_J_per_m2": 0.88, "interface_energy_with_no_reservoir_J_per_m2": 1.25, "values_are": "means over the cells", "cells_without_a_result": 0, "barrier_standard_error_eV": 0.14, "barrier_standard_error_is": "from the 0.14 eV by which such a contact's cells usually scatter", "chemical_potentials_against_the_elements_eV": {"Cd": -0.57, "Te": -0.57, "Ir": -0.36, "P": -0.71}, "cells": [{"contact_face": "(100)", "contact_strains_percent": [2.4, -3.4], "area_angstrom2": 91.3, "formula": "Cd39Ir48P30Te39", "electron_barrier_eV": 0.34, "hole_barrier_eV": 0.9, "interface_energy_J_per_m2": 0.88, "k_mesh": [4, 2, 1], "largest_force_eV_per_angstrom": 0.064, "relaxation_settled": true, "thickest_mixed_layer_angstrom": 0.0, "contact_atoms": 78, "contact_atoms_over_3.6_angstrom_from_the_semiconductors": 66, "structure_from_the_learned_potential": {"lattice_angstrom": [[4.639, 6.561, 0.0], [-9.278, 6.561, 0.0], [-2.332, 3.281, 43.751]], "species": ["P", "P", "P", "P", "P", "P", "Ir", "Ir", "Ir", "Ir", "Ir", "Ir", "Ir", "Ir", "Ir", "Ir", "Ir", "Ir", "P", "P", "P", "P", "P", "P", "Cd", "Cd", "Te", "Te", "Cd", "Te", "Te", "Cd", "Te", "Te", "Cd", "Cd", "Te", "Cd", "Te", "Cd", "Cd", "Te", "Te", "Te", "Te", "Cd", "Cd", "Cd", "Te", "Te", "Te", "Cd", "Cd", "Cd", "Te", "Te", "Te", "Cd", "Cd", "Cd", "Te", "Te", "Te", "Cd", "Cd", "Cd", "Te", "Te", "Te", "Cd", "Cd", "Cd", "Te", "Te", "Te", "Cd", "Cd", "Cd", "Te", "Te", "Te", "Cd", "Cd", "Cd", "Te", "Cd", "Cd", "Te", "Cd", "Te", "Cd", "Cd", "Te", "Te", "Cd", "Te", "Te", "Cd", "Te", "Te", "Cd", "Cd", "P", "P", "P", "P", "P", "P", "Ir", "Ir", "Ir", "Ir", "Ir", "Ir", "Ir", "Ir", "Ir", "Ir", "Ir", "Ir", "P", "P", "P", "P", "P", "P", "Ir", "Ir", "Ir", "Ir", "Ir", "Ir", "Ir", "Ir", "Ir", "Ir", "Ir", "Ir", "P", "P", "P", "P", "P", "P", "Ir", "Ir", "Ir", "Ir", "Ir", "Ir", "Ir", "Ir", "Ir", "Ir", "Ir", "Ir"], "cartesian_positions_angstrom": [[-6.496, 6.499, -19.125], [-3.383, 4.306, -19.103], [-4.167, 9.78, -19.094], [-0.303, 2.131, -19.101], [2.01, 5.4, -19.077], [-1.074, 7.584, -19.085], [-5.338, 8.128, -17.756], [3.18, 7.04, -17.747], [-3.005, 11.41, -17.73], [-4.951, 5.386, -17.73], [0.092, 9.224, -17.721], [-2.231, 5.941, -17.717], [-2.63, 8.672, -17.694], [0.857, 3.765, -17.685], [-8.035, 7.586, -17.705], [-5.716, 10.856, -17.658], [-1.834, 3.228, -17.668], [0.481, 6.509, -17.65], [-3.826, 6.998, -16.47], [-6.879, 9.192, -16.454], [1.681, 8.164, -16.453], [-1.464, 10.307, -16.449], [-4.556, 12.504, -16.445], [-0.678, 4.884, -16.373], [-0.326, 6.178, -14.027], [-9.226, 6.552, -13.919], [-6.933, 8.316, -13.851], [2.118, 7.856, -13.842], [-4.402, 6.965, -13.826], [-2.017, 8.398, -13.746], [-4.584, 5.069, -11.692], [-2.437, 3.228, -11.651], [-4.548, 11.51, -11.606], [-0.068, 4.785, -11.582], [-6.903, 9.939, -11.502], [-2.181, 9.891, -11.418], [2.266, 8.157, -9.322], [-0.043, 6.49, -9.284], [-6.914, 8.213, -9.261], [-4.57, 6.592, -9.29], [0.015, 0.059, -9.294], [-2.272, 8.234, -9.162], [-4.609, 4.942, -6.978], [-4.641, 11.519, -6.983], [-0.011, 4.884, -6.952], [-2.306, 9.914, -6.88], [-6.939, 9.856, -6.935], [-2.332, 3.242, -6.979], [-2.32, 8.201, -4.639], [-6.959, 8.201, -4.639], [-2.32, 1.64, -4.639], [-4.639, 6.561, -4.639], [-9.278, 6.561, -4.639], [0.0, 6.561, -4.639], [-4.639, 4.92, -2.32], [-4.639, 11.481, -2.32], [0.0, 4.92, -2.32], [-2.32, 9.841, -2.32], [-6.959, 9.841, -2.32], [-2.32, 3.28, -2.32], [-2.32, 8.201, 0.0], [-6.959, 8.201, 0.0], [-2.32, 1.64, 0.0], [-4.639, 6.561, 0.0], [-9.278, 6.561, 0.0], [0.0, 6.561, 0.0], [-4.639, 4.92, 2.32], [-4.639, 11.481, 2.32], [0.0, 4.92, 2.32], [-2.32, 9.841, 2.32], [-6.959, 9.841, 2.32], [-2.32, 3.28, 2.32], [-2.32, 8.201, 4.639], [-6.959, 8.201, 4.639], [-2.32, 1.64, 4.639], [-4.639, 6.561, 4.639], [-9.278, 6.561, 4.639], [0.0, 6.561, 4.639], [-4.658, 4.883, 6.95], [-4.614, 11.502, 6.977], [-0.007, 4.96, 6.984], [-2.338, 9.801, 6.982], [-6.951, 9.915, 6.88], [-2.306, 3.297, 6.936], [-6.924, 8.231, 9.158], [0.004, 6.621, 9.296], [-9.222, 6.589, 9.291], [-2.286, 1.652, 9.26], [-4.696, 6.486, 9.286], [-2.387, 8.155, 9.323], [-6.834, 9.888, 11.413], [-2.274, 3.379, 11.502], [-4.723, 4.774, 11.577], [0.079, 4.951, 11.606], [-2.459, 9.784, 11.655], [-4.6, 11.63, 11.693], [-6.658, 8.388, 13.733], [0.23, 0.41, 13.826], [-2.537, 7.849, 13.839], [-2.304, 1.753, 13.844], [0.043, 6.557, 13.918], [-4.974, 6.162, 14.025], [-5.326, 4.89, 16.369], [0.074, 5.948, 16.442], [-6.115, 10.315, 16.44], [-2.969, 8.169, 16.45], [-2.25, 2.636, 16.452], [-8.477, 7.003, 16.465], [-4.167, 6.514, 17.65], [-1.844, 9.793, 17.664], [-1.086, 4.299, 17.656], [1.233, 7.589, 17.704], [-3.793, 3.769, 17.679], [-7.279, 8.677, 17.691], [-6.881, 5.946, 17.71], [-4.559, 9.229, 17.712], [-4.962, 11.95, 17.727], [1.624, 4.853, 17.727], [-1.469, 7.043, 17.74], [-0.71, 1.571, 17.751], [-5.724, 7.587, 19.078], [-2.638, 5.401, 19.073], [-0.314, 8.694, 19.096], [0.461, 3.221, 19.09], [-3.393, 10.868, 19.096], [2.772, 6.5, 19.122], [-4.563, 9.228, 20.475], [-1.475, 7.045, 20.5], [1.618, 4.86, 20.481], [-6.885, 5.951, 20.483], [-3.795, 3.765, 20.457], [-0.698, 1.575, 20.498], [-7.27, 8.683, 20.498], [-4.18, 6.495, 20.485], [-1.089, 4.312, 20.477], [-4.949, 11.961, 20.516], [-1.858, 9.778, 20.502], [1.227, 7.594, 20.522], [-5.339, 4.858, 21.866], [-2.25, 2.675, 21.868], [-8.428, 7.044, 21.879], [-3.02, 8.138, 21.878], [0.07, 5.956, 21.878], [-6.109, 10.324, 21.866], [-4.178, 6.498, 23.244], [-1.093, 4.314, 23.224], [-7.27, 8.681, 23.23], [-1.862, 9.775, 23.26], [1.23, 7.593, 23.27], [-4.951, 11.964, 23.248], [-6.883, 5.947, 23.268], [-3.796, 3.764, 23.243], [-0.703, 1.579, 23.266], [-4.567, 9.231, 23.261], [-1.476, 7.045, 23.288], [1.62, 4.855, 23.247]]}, "structure_relaxed_in_r2scan": {"lattice_angstrom": [[4.639, 6.561, 0.0], [-9.278, 6.561, 0.0], [-2.331, 3.286, 43.774]], "species": ["P", "P", "P", "P", "P", "P", "Ir", "Ir", "Ir", "Ir", "Ir", "Ir", "Ir", "Ir", "Ir", "Ir", "Ir", "Ir", "P", "P", "P", "P", "P", "P", "Cd", "Cd", "Te", "Te", "Cd", "Te", "Te", "Cd", "Te", "Te", "Cd", "Cd", "Te", "Cd", "Te", "Cd", "Cd", "Te", "Te", "Te", "Te", "Cd", "Cd", "Cd", "Te", "Te", "Te", "Cd", "Cd", "Cd", "Te", "Te", "Te", "Cd", "Cd", "Cd", "Te", "Te", "Te", "Cd", "Cd", "Cd", "Te", "Te", "Te", "Cd", "Cd", "Cd", "Te", "Te", "Te", "Cd", "Cd", "Cd", "Te", "Te", "Te", "Cd", "Cd", "Cd", "Te", "Cd", "Cd", "Te", "Cd", "Te", "Cd", "Cd", "Te", "Te", "Cd", "Te", "Te", "Cd", "Te", "Te", "Cd", "Cd", "P", "P", "P", "P", "P", "P", "Ir", "Ir", "Ir", "Ir", "Ir", "Ir", "Ir", "Ir", "Ir", "Ir", "Ir", "Ir", "P", "P", "P", "P", "P", "P", "Ir", "Ir", "Ir", "Ir", "Ir", "Ir", "Ir", "Ir", "Ir", "Ir", "Ir", "Ir", "P", "P", "P", "P", "P", "P", "Ir", "Ir", "Ir", "Ir", "Ir", "Ir", "Ir", "Ir", "Ir", "Ir", "Ir", "Ir"], "cartesian_positions_angstrom": [[-6.498, 6.5, -19.134], [-3.379, 4.295, -19.101], [-4.172, 9.779, -19.096], [-0.306, 2.131, -19.104], [2.005, 5.386, -19.078], [-1.073, 7.577, -19.094], [-5.34, 8.133, -17.754], [3.177, 7.038, -17.752], [-3.014, 11.405, -17.715], [-4.96, 5.381, -17.722], [0.098, 9.216, -17.713], [-2.231, 5.939, -17.708], [-2.636, 8.658, -17.696], [0.856, 3.764, -17.66], [-8.036, 7.578, -17.702], [-5.723, 10.851, -17.621], [-1.833, 3.237, -17.641], [0.482, 6.511, -17.639], [-3.829, 6.994, -16.471], [-6.89, 9.186, -16.449], [1.693, 8.15, -16.455], [-1.471, 10.299, -16.471], [-4.567, 12.518, -16.43], [-0.677, 4.897, -16.345], [-0.334, 6.153, -14.023], [-9.241, 6.555, -13.921], [-6.939, 8.341, -13.868], [2.108, 7.856, -13.827], [-4.408, 7.011, -13.847], [-2.002, 8.428, -13.783], [-4.575, 5.081, -11.713], [-2.439, 3.219, -11.657], [-4.54, 11.51, -11.596], [-0.071, 4.783, -11.554], [-6.898, 9.947, -11.508], [-2.174, 9.889, -11.439], [2.27, 8.164, -9.31], [-0.037, 6.5, -9.286], [-6.915, 8.214, -9.266], [-4.576, 6.587, -9.311], [0.013, 0.054, -9.3], [-2.275, 8.236, -9.171], [-4.613, 4.948, -6.978], [-4.64, 11.519, -6.976], [-0.008, 4.891, -6.946], [-2.308, 9.907, -6.894], [-6.941, 9.851, -6.947], [-2.332, 3.248, -6.983], [-2.32, 8.201, -4.639], [-6.959, 8.201, -4.639], [-2.32, 1.64, -4.639], [-4.639, 6.561, -4.639], [-9.278, 6.561, -4.639], [0.0, 6.561, -4.639], [-4.639, 4.92, -2.32], [-4.639, 11.481, -2.32], [0.0, 4.92, -2.32], [-2.32, 9.841, -2.32], [-6.959, 9.841, -2.32], [-2.32, 3.28, -2.32], [-2.32, 8.201, 0.0], [-6.959, 8.201, 0.0], [-2.32, 1.64, 0.0], [-4.639, 6.561, 0.0], [-9.278, 6.561, 0.0], [0.0, 6.561, 0.0], [-4.639, 4.92, 2.32], [-4.639, 11.481, 2.32], [0.0, 4.92, 2.32], [-2.32, 9.841, 2.32], [-6.959, 9.841, 2.32], [-2.32, 3.28, 2.32], [-2.32, 8.201, 4.639], [-6.959, 8.201, 4.639], [-2.32, 1.64, 4.639], [-4.639, 6.561, 4.639], [-9.278, 6.561, 4.639], [0.0, 6.561, 4.639], [-4.654, 4.89, 6.945], [-4.618, 11.508, 6.977], [-0.006, 4.959, 6.976], [-2.338, 9.808, 6.982], [-6.953, 9.908, 6.892], [-2.308, 3.291, 6.946], [-6.924, 8.235, 9.167], [0.003, 6.617, 9.298], [-9.225, 6.586, 9.308], [-2.285, 1.653, 9.263], [-4.687, 6.499, 9.284], [-2.38, 8.162, 9.308], [-6.825, 9.889, 11.432], [-2.269, 3.389, 11.502], [-4.723, 4.778, 11.547], [0.089, 4.95, 11.592], [-2.454, 9.778, 11.654], [-4.587, 11.642, 11.71], [-6.648, 8.424, 13.771], [0.222, 0.454, 13.84], [-2.545, 7.853, 13.818], [-2.309, 1.784, 13.861], [0.027, 6.559, 13.913], [-4.985, 6.148, 14.013], [-5.326, 4.9, 16.336], [0.062, 5.961, 16.42], [-6.121, 10.303, 16.46], [-2.957, 8.153, 16.444], [-2.261, 2.629, 16.438], [-8.478, 6.998, 16.461], [-4.167, 6.515, 17.63], [-1.844, 9.8, 17.63], [-1.094, 4.294, 17.611], [1.232, 7.581, 17.693], [-3.794, 3.767, 17.649], [-7.286, 8.662, 17.687], [-6.881, 5.943, 17.696], [-4.552, 9.22, 17.7], [-4.97, 11.946, 17.712], [1.615, 4.848, 17.704], [-1.473, 7.041, 17.74], [-0.712, 1.576, 17.743], [-5.723, 7.581, 19.082], [-2.645, 5.39, 19.068], [-0.317, 8.696, 19.093], [0.456, 3.222, 19.086], [-3.39, 10.86, 19.09], [2.77, 6.504, 19.123], [-4.561, 9.227, 20.481], [-1.471, 7.043, 20.52], [1.616, 4.862, 20.486], [-6.889, 5.95, 20.498], [-3.799, 3.764, 20.459], [-0.693, 1.573, 20.514], [-7.269, 8.685, 20.504], [-4.179, 6.494, 20.484], [-1.091, 4.312, 20.466], [-4.95, 11.958, 20.508], [-1.858, 9.78, 20.502], [1.229, 7.594, 20.532], [-5.337, 4.857, 21.879], [-2.252, 2.674, 21.87], [-8.427, 7.04, 21.893], [-3.017, 8.138, 21.884], [0.068, 5.954, 21.893], [-6.108, 10.32, 21.87], [-4.178, 6.5, 23.261], [-1.091, 4.315, 23.232], [-7.269, 8.679, 23.257], [-1.86, 9.775, 23.28], [1.228, 7.593, 23.298], [-4.95, 11.966, 23.26], [-6.88, 5.948, 23.28], [-3.791, 3.764, 23.242], [-0.703, 1.583, 23.277], [-4.569, 9.231, 23.263], [-1.48, 7.045, 23.302], [1.626, 4.854, 23.249]]}}], "notes_on_the_results": {"notes": ["the search could add or remove atoms at the chemical potentials given, as if from a reservoir, and the interface energy includes what that gained; had the two crystals been their only source, with pure elements left over, the same cells would give 1.25 J/m², or less if those elements reacted in turn", "the calculated gap is 0.2 to 0.4 eV narrower than the measured one"]}, "run_times": ["structure search with the learned potential PET-MAD, 3 runs (105 to 156 atoms): 737 to 1,181 s each on 16 vCPUs (AMD EPYC, Intel Xeon).", "r²SCAN relaxation in our DFT code (156 atoms): 273 s on 16 vCPUs (AMD EPYC).", "r²SCAN single point in our DFT code (156 atoms): 412 s on 60 vCPUs (AMD EPYC)."]}